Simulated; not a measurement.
{"formula": "Am(NO3)(SO4)·3H2O", "space_group": "P2_1/m", "property": "orbital make-up of the electronic states", "method": {"name": "r²SCAN+rVV10, with Löwdin's projections of the states", "program": "our DFT code", "known_error": "In our tests on 61 crystals, our DFT code and VASP agreed within 0.05 eV on a centre and 1 point on a share nine times in ten, but another choice of orbitals often changes a share by 10 to 60% of itself, and typically moves a centre by 0.1 eV, or by 0.3 for an early metal's d and 0.7 for a metal's p."}, "notes": ["Our DFT code projects the states on free atoms' orbitals, made orthogonal by Löwdin's method, and our own script averages over energy, so counts and shares are approximate.", "A shell's centre is the mean energy of the middle 80% of its filled states, over all its element's atoms, and its marks are the means around their 10% and 90% points. Its count includes its share of the bonds, so a formally empty shell has one too.", "Energies are from the valence-band top, and states are counted down to −12 eV. A shell may have gaps between its marks, so its centre is a mean and needn't be a level. Weight in a distant band can pull a mark far out, and the centre too.", "In reality the 5f states of Am are much changed by spin–orbit coupling and by correlation, which are left out, so their figures are only a rough guide.", "The shares of the highest filled and the lowest empty state are means over any states that are degenerate with them. Those within 0.3 eV can differ, since a flatter band nearby can outweigh that state.", "The rest of the states lies in shells that aren't named, such as most elements' outer s, or in no orbital, as between the atoms. Most metals' empty p shells aren't projected on, so their neighbours' counts and shares take in part of that weight.", "The d shell of Am is wide enough to take in part of the neighbours' states, so its weight in the filled states can be too high.", "The remaining notes are on the crystal's structure and ground state.", "Nearly all the compounds of Am from which the hull is built are copies of like elements' compounds, so a missing competing phase is likelier than usual.", "A partly filled 5f shell has several states in r²SCAN, and a calculation can end in one that is up to 0.1 eV per atom above the lowest, with another gap and another ranking of the magnetic orders. In our tests against measurement, r²SCAN bound trivalent americium too weakly, by about 0.8 eV for each Am atom, and tetravalent by 0.4. So it can make americium divalent where it really isn't.", "The ground state's moments on americium are the spins alone, without the orbital moments that spin–orbit coupling brings. In trivalent americium, the usual kind, the orbital moment cancels the spin, so americium may really have no moment.", "r²SCAN puts the filled 5f levels of americium too high and the empty ones too low, so the real gap may be much wider than r²SCAN's, as it was by 1.5 to 2 eV in our tests of three dioxides.", "With spin–orbit coupling a gap in r²SCAN+rVV10 is usually too narrow, so it needn't be nearer the real one than the gap without.", "r²SCAN+rVV10 can choose the wrong magnetic order, or give one to a crystal that really has none."], "caution": "Some of these results are doubtful; see the notes after them.", "structure": {"cell": {"a": 6.074, "b": 6.972, "c": 8.869, "beta": 93.73}, "sites": [["N", "2e", 0.1761, 0.25, 0.0226], ["H", "4f", 0.0289, 0.0497, 0.2722], ["H", "4f", 0.1066, 0.5864, 0.4048], ["H", "4f", 0.2792, 0.6367, 0.0553], ["Am", "2e", 0.3417, 0.25, 0.7119], ["S", "2e", 0.5013, 0.25, 0.3803], ["O", "2e", 0.0798, 0.25, 0.1402], ["O", "2e", 0.2783, 0.25, 0.4409], ["O", "2e", 0.6805, 0.25, 0.8849], ["O", "2e", 0.6592, 0.25, 0.5165], ["O", "4f", 0.0208, 0.0493, 0.6609], ["O", "4f", 0.2259, 0.0958, 0.9581], ["O", "4f", 0.4726, 0.5784, 0.7136]], "relaxed_in": "r²SCAN+rVV10", "starting_structure": "a guess, made by putting other elements into another crystal's structure, with its cell estimated from like compounds, by learned potentials and a fit to DFT's volumes"}, "values": {"filled_shells": {"N 2p": {"electrons_per_atom": 1.8, "centre_eV": -9.81, "lower_mark_eV": -10.0, "upper_mark_eV": -9.0}, "H 1s": {"electrons_per_atom": 0.3, "centre_eV": -8.45, "lower_mark_eV": -10.0, "upper_mark_eV": -5.7}, "Am 6d": {"electrons_per_atom": 1.1, "centre_eV": -5.59, "lower_mark_eV": -9.5, "upper_mark_eV": -2.7}, "Am 5f": {"electrons_per_atom": 6.1, "centre_eV": -0.52, "lower_mark_eV": -2.0, "upper_mark_eV": -0.1}, "S 3p": {"electrons_per_atom": 1.2, "centre_eV": -7.67, "lower_mark_eV": -8.2, "upper_mark_eV": -5.9}, "O 2p": {"electrons_per_atom": 4.7, "centre_eV": -4.81, "lower_mark_eV": -9.2, "upper_mark_eV": -2.3}}, "shares_within_0.3_eV_of_the_valence_band_top_percent": {"Am 5f": 92, "O 2p": 6, "Am 6d": 1, "the rest": 1}, "shares_within_0.3_eV_of_the_conduction_band_bottom_percent": {"Am 5f": 93, "O 2p": 5, "Am 6d": 1, "the rest": 1}, "shares_of_the_highest_filled_state_percent": {"Am 5f": 87, "O 2p": 10, "Am 6d": 1, "the rest": 1}, "shares_of_the_lowest_empty_state_percent": {"Am 5f": 93, "O 2p": 4, "Am 6d": 1, "the rest": 1}, "other_spins_edge_below_the_valence_band_top_eV": 1.87, "other_spins_edge_above_the_conduction_band_bottom_eV": 1.27, "top_and_bottom_have_opposite_spins": false}, "ground_state": {"method": "r²SCAN+rVV10", "program": "our DFT code", "energy_above_hull_meV_per_atom": 0, "magnetic_order": "ferromagnetic", "kind_of_order_is_decided_in_this_method": false}, "notes_on_the_results": {"notes": ["What a shell has below the lowest energy that is counted, as in the 2s bands of N, O and F, is left out, so its count can be short. That limit may run through a band here, so the marks and centres of N 2p may depend on it.", "The remaining notes are on the crystal's structure and ground state.", "The magnetic order is undecided, since the lowest states are too close to rank with confidence."]}, "run_times": {"this_property": ["Our DFT code, r²SCAN+rVV10 single point with density of states (38 atoms, 100 k-points, 504-point k-mesh for the density of states, spin-polarised): 4.2 min on 16 vCPUs (Intel Xeon)."]}}